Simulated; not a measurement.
{"formula": "ZnCr2S4", "space_group": "Fd-3m", "property": "the elastic constants, and the bulk, shear and Young's moduli, in a hybrid", "method": {"name": "small strains in a hybrid, starting from the crystal as relaxed in HSEsol", "program": "dft", "run_in": "HSEsol", "as_run": ["The DFT code strained the relaxed crystal in HSEsol. Its stresses aren't corrected for its coarse k-mesh, since r²SCAN may not hold this insulator's state."], "in_general": "The crystal is strained slightly along each independent direction, in the hybrid that relaxed it and its own magnetic order. Each cell's atoms are relaxed on a coarse k-mesh, and r²SCAN's change of stress on a fine one corrects for that, except in a magnetic or correlated insulator, or where a strain nearly closes r²SCAN's gap. The moduli are Hill's means at 0 K. The DFT code relaxes the crystal and each strained cell's atoms, and gives the stresses. Our own scripts combine them and fit the constants."}, "caution": "Some of these results are doubtful; see the notes after them.", "values": {"bulk_modulus_in_GPa": 103, "shear_modulus_in_GPa": 48, "Young's_modulus_in_GPa": 125}, "structure": {"origin_choice": 2, "cell": {"a": 9.916}, "sites": [["Zn", "8a", 0.125, 0.125, 0.125], ["Cr", "16d", 0.5, 0.5, 0.5], ["S", "32e", 0.26, 0.26, 0.26]], "relaxed_in": "HSEsol", "starting_structure": "a measured one from the Crystallography Open Database"}, "notes_on_the_results": {"notes": ["The DFT code strained the relaxed crystal in HSEsol. Its stresses aren't corrected for its coarse k-mesh, since r²SCAN may not hold this insulator's state.", "Elastic constants in GPa (atoms relaxed under strains of about 1%): C₁₁ = 153, C₁₂ = 78.4, C₄₄ = 57.3.", "A polycrystal, by Hill's mean: bulk modulus 103 GPa, shear modulus 48.2 GPa, Young's modulus 125 GPa, Poisson's ratio 0.30."]}, "run_times": {"this_calculation": ["HSEsol relaxation in a fixed cell for the elastic constants, 3 runs (14 atoms, 3×3×3 k-mesh, spin-polarised): from 28 s (1 step) to 6.5 min (6 steps) on 16 vCPUs, summing to 11 min."]}}